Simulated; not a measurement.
{"series": "In on Sc's site in different crystals", "what_changes": "the host, in order of its band gap", "about": "These values are gathered from the members' own records, and the series may have further members that aren't given here. A pair of members is compared in the methods that have both. The methods disagree on it if two put it in opposite orders, each by more than any stated margin, and it's otherwise too close to tell if one is within that margin. Signs are counted likewise. A percentage is null where the mean size is within the margin. Agreement between methods doesn't show that they're right.", "quantities": [{"quantity": "formation energy from the elements at 0 K, with the Fermi level in mid-gap, in eV", "methods_and_checks": ["The guest comes from its element at 0 K, and any atom that it replaces returns to its own, so no compound limits their chemical potentials. The Fermi level is in the middle of HSE06's gap, and each method has its own lowest charge there. The elements have r²SCAN's structures and magnetic orders in each method, but for weak moments and moves worth under 0.05 eV, and any change that r²SCAN found in a larger supercell is added in each. Unless it's noted otherwise, the r²SCAN and rev-vdW-DF2 values are VASP's, shifted by our DFT code's difference from it on single points in r²SCAN. The HSE06 value comes from the same code and supercells as its levels, with no dispersion forces. The rev-vdW-DF2 value comes from single points in VASP on r²SCAN's structures and spins, at each charge within 0.5 eV of the lowest in r²SCAN. HSE06's and rev-vdW-DF2's formation energies haven't been checked against measurements."], "members": [{"member": "Sc2O3 (Ia-3)", "note": "HSE06's value rests on elemental Sc, and a hybrid is poorly suited to a metal with partly filled d bands.", "r²SCAN": 5.26, "HSE06": 5.52, "rev-vdW-DF2": 5.38}, {"member": "ScAl7N8 (Cm)", "r²SCAN": 3.56, "rev-vdW-DF2": 3.65}], "agreement": {"margin": 0.1, "all methods": {"on_each_member's_sign": {"agree": 2, "disagree": 0}, "on_each_pair's_order": {"agree": 1, "disagree": 0}}, "rev-vdW-DF2 against r²SCAN": {"on_each_member's_sign": {"agree": 2, "disagree": 0}, "on_each_pair's_order": {"agree": 1, "disagree": 0}, "mean_difference": 0.105, "mean_absolute_difference_as_percent_of_the_mean_size": 2.4, "mean_absolute_difference_in_changes_between_members_as_percent_of_their_mean_size": 1.8}}}]}